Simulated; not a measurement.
{"formula": "C22H36MnN6O12", "space_group": "P-1", "property": "electric field gradients and quadrupole couplings", "method": {"name": "r²SCAN+rVV10", "program": "dft", "known_error": "In our tests on 74 crystals, none a known magnet or with a U, 83 quadrupole couplings lay typically 10% from the measured ones, but small ones can be far off, and in four salts with nearly degenerate d orbitals Fe's Mössbauer splittings were mostly 1.6 to 3 times too large."}, "notes": ["The gradients are for atoms at rest. Vzz is the tensor's principal value of largest size. A coupling is the size of eQVzz/h, for the isotope's tabulated quadrupole moment Q (Stone, IAEA, INDC(NDS)-0833, 2021). A site's number counts its element's sites in the structure's order.", "The gradients are those of the magnetic state, whose order, uneven filling of the orbitals or slight distortion can give a site a gradient or an asymmetry that the structure's symmetry forbids. Where it makes a site's atoms differ, the largest is given. An NQR line leaves out the hyperfine field of that order, which would split it.", "Our tests had no ²H, and no ¹⁴N in a molecule. Where water or a CH₃, NH₃ or NH₄ group turns, a measured coupling is an average, and can be far smaller.", "The remaining notes are on the crystal's structure and ground state.", "Without a U, the gap in r²SCAN+rVV10 of a compound with moments on an open d shell can be several times too narrow.", "r²SCAN+rVV10 can choose the wrong magnetic order, or give one to a crystal that really has none."], "caution": "Some of these results are doubtful; see the notes after them.", "values": {"sites": {"N1": {"Vzz_1e21_V_per_m2": -5.66, "asymmetry": 0.43, "isotope": "14N", "quadrupole_coupling_size_MHz": 2.8, "highest_NQR_line_MHz": 2.4}, "N2": {"Vzz_1e21_V_per_m2": 3.31, "asymmetry": 0.71, "isotope": "14N", "quadrupole_coupling_size_MHz": 1.64, "highest_NQR_line_MHz": 1.52}, "N3": {"Vzz_1e21_V_per_m2": -7.81, "asymmetry": 0.12, "isotope": "14N", "quadrupole_coupling_size_MHz": 3.86, "highest_NQR_line_MHz": 3.01}, "H1": {"Vzz_1e21_V_per_m2": 2.73, "asymmetry": 0.03, "isotope": "2H", "quadrupole_coupling_size_MHz": 0.189, "highest_NQR_line_MHz": 0.143}, "H2": {"Vzz_1e21_V_per_m2": 2.74, "asymmetry": 0.08, "isotope": "2H", "quadrupole_coupling_size_MHz": 0.189, "highest_NQR_line_MHz": 0.146}, "H3": {"Vzz_1e21_V_per_m2": 2.86, "asymmetry": 0.03, "isotope": "2H", "quadrupole_coupling_size_MHz": 0.197, "highest_NQR_line_MHz": 0.149}, "H4": {"Vzz_1e21_V_per_m2": 1.1, "asymmetry": 0.42, "isotope": "2H", "quadrupole_coupling_size_MHz": 0.076, "highest_NQR_line_MHz": 0.065}, "H5": {"Vzz_1e21_V_per_m2": 2.7, "asymmetry": 0.07, "isotope": "2H", "quadrupole_coupling_size_MHz": 0.187, "highest_NQR_line_MHz": 0.143}, "H6": {"Vzz_1e21_V_per_m2": 2.83, "asymmetry": 0.02, "isotope": "2H", "quadrupole_coupling_size_MHz": 0.195, "highest_NQR_line_MHz": 0.148}, "H7": {"Vzz_1e21_V_per_m2": 2.77, "asymmetry": 0.07, "isotope": "2H", "quadrupole_coupling_size_MHz": 0.192, "highest_NQR_line_MHz": 0.147}, "H8": {"Vzz_1e21_V_per_m2": 2.71, "asymmetry": 0.03, "isotope": "2H", "quadrupole_coupling_size_MHz": 0.188, "highest_NQR_line_MHz": 0.142}, "H9": {"Vzz_1e21_V_per_m2": 2.72, "asymmetry": 0.04, "isotope": "2H", "quadrupole_coupling_size_MHz": 0.188, "highest_NQR_line_MHz": 0.143}, "H10": {"Vzz_1e21_V_per_m2": 2.97, "asymmetry": 0.15, "isotope": "2H", "quadrupole_coupling_size_MHz": 0.205, "highest_NQR_line_MHz": 0.162}, "H11": {"Vzz_1e21_V_per_m2": 2.62, "asymmetry": 0.07, "isotope": "2H", "quadrupole_coupling_size_MHz": 0.181, "highest_NQR_line_MHz": 0.139}, "H12": {"Vzz_1e21_V_per_m2": 2.86, "asymmetry": 0.02, "isotope": "2H", "quadrupole_coupling_size_MHz": 0.198, "highest_NQR_line_MHz": 0.149}, "H13": {"Vzz_1e21_V_per_m2": 3.7, "asymmetry": 0.11, "isotope": "2H", "quadrupole_coupling_size_MHz": 0.255, "highest_NQR_line_MHz": 0.199}, "H14": {"Vzz_1e21_V_per_m2": 2.09, "asymmetry": 0.15, "isotope": "2H", "quadrupole_coupling_size_MHz": 0.144, "highest_NQR_line_MHz": 0.114}, "H15": {"Vzz_1e21_V_per_m2": 2.52, "asymmetry": 0.09, "isotope": "2H", "quadrupole_coupling_size_MHz": 0.174, "highest_NQR_line_MHz": 0.135}, "H16": {"Vzz_1e21_V_per_m2": 2.72, "asymmetry": 0.07, "isotope": "2H", "quadrupole_coupling_size_MHz": 0.188, "highest_NQR_line_MHz": 0.144}, "H17": {"Vzz_1e21_V_per_m2": 2.69, "asymmetry": 0.04, "isotope": "2H", "quadrupole_coupling_size_MHz": 0.186, "highest_NQR_line_MHz": 0.141}, "H18": {"Vzz_1e21_V_per_m2": 2.75, "asymmetry": 0.09, "isotope": "2H", "quadrupole_coupling_size_MHz": 0.19, "highest_NQR_line_MHz": 0.147}, "Mn": {"Vzz_1e21_V_per_m2": 5.41, "asymmetry": 0.85, "Vzz_axis": "at 82° to its shortest bond (to N)", "isotope": "55Mn", "quadrupole_coupling_size_MHz": 43.2, "highest_NQR_line_MHz": 11.7}, "C1": {"Vzz_1e21_V_per_m2": 3.43, "asymmetry": 0.55}, "C2": {"Vzz_1e21_V_per_m2": -1.3, "asymmetry": 0.07}, "C3": {"Vzz_1e21_V_per_m2": 0.95, "asymmetry": 0.6}, "C4": {"Vzz_1e21_V_per_m2": 3.19, "asymmetry": 0.15}, "C5": {"Vzz_1e21_V_per_m2": 0.57, "asymmetry": 0.39}, "C6": {"Vzz_1e21_V_per_m2": -1.97, "asymmetry": 0.26}, "C7": {"Vzz_1e21_V_per_m2": -2.3, "asymmetry": 0.53}, "C8": {"Vzz_1e21_V_per_m2": 3.29, "asymmetry": 0.12}, "C9": {"Vzz_1e21_V_per_m2": 1.05, "asymmetry": 0.75}, "C10": {"Vzz_1e21_V_per_m2": 3.18, "asymmetry": 0.06}, "C11": {"Vzz_1e21_V_per_m2": 3.58, "asymmetry": 0.55}, "O1": {"Vzz_1e21_V_per_m2": 11.6, "asymmetry": 0.07, "isotope": "17O", "quadrupole_coupling_size_MHz": 7.16, "highest_NQR_line_MHz": 2.15}, "O2": {"Vzz_1e21_V_per_m2": -12.4, "asymmetry": 0.51, "isotope": "17O", "quadrupole_coupling_size_MHz": 7.68, "highest_NQR_line_MHz": 2.2}, "O3": {"Vzz_1e21_V_per_m2": -10.8, "asymmetry": 0.85, "isotope": "17O", "quadrupole_coupling_size_MHz": 6.7, "highest_NQR_line_MHz": 1.82}, "O4": {"Vzz_1e21_V_per_m2": -12.9, "asymmetry": 0.81, "isotope": "17O", "quadrupole_coupling_size_MHz": 7.95, "highest_NQR_line_MHz": 2.17}, "O5": {"Vzz_1e21_V_per_m2": -12.7, "asymmetry": 0.64, "isotope": "17O", "quadrupole_coupling_size_MHz": 7.83, "highest_NQR_line_MHz": 2.2}, "O6": {"Vzz_1e21_V_per_m2": -12.6, "asymmetry": 0.53, "isotope": "17O", "quadrupole_coupling_size_MHz": 7.79, "highest_NQR_line_MHz": 2.23}}}, "structure": {"cell": {"a": 7.107, "b": 9.348, "c": 10.967, "alpha": 75.06, "beta": 84.69, "gamma": 68.15}, "sites": [["N", "2i", 0.1483, 0.7436, 0.0454], ["N", "2i", 0.3137, 0.486, 0.1025], ["N", "2i", 0.3805, 0.0186, 0.6282], ["H", "2i", 0.0135, 0.6468, 0.3359], ["H", "2i", 0.0636, 0.0955, 0.6286], ["H", "2i", 0.0996, 0.5657, 0.5609], ["H", "2i", 0.0721, 0.5941, 0.7751], ["H", "2i", 0.178, 0.1089, 0.4764], ["H", "2i", 0.2104, 0.7075, 0.4925], ["H", "2i", 0.1913, 0.9205, 0.5761], ["H", "2i", 0.1971, 0.4553, 0.364], ["H", "2i", 0.2778, 0.7629, 0.2536], ["H", "2i", 0.3183, 0.1025, 0.9334], ["H", "2i", 0.3231, 0.24, 0.6678], ["H", "2i", 0.3603, 0.5039, 0.5293], ["H", "2i", 0.4037, 0.9161, 0.9531], ["H", "2i", 0.4066, 0.3774, 0.1595], ["H", "2i", 0.3806, 0.1133, 0.2519], ["H", "2i", 0.4265, 0.2203, 0.5155], ["H", "2i", 0.466, 0.5698, 0.2831], ["H", "2i", 0.4184, 0.8773, 0.3477], ["Mn", "1a", 0, 0, 0], ["C", "2i", 0.0146, 0.7822, 0.8383], ["C", "2i", 0.1324, 0.6773, 0.9508], ["C", "2i", 0.172, 0.5785, 0.3631], ["C", "2i", 0.1922, 0.0374, 0.5735], ["C", "2i", 0.2128, 0.5897, 0.4933], ["C", "2i", 0.2356, 0.5147, 0.9859], ["C", "2i", 0.259, 0.6251, 0.1358], ["C", "2i", 0.2622, 0.3876, 0.9217], ["C", "2i", 0.3057, 0.638, 0.2603], ["C", "2i", 0.4295, 0.1591, 0.615], ["C", "2i", 0.4862, 0.8832, 0.7074], ["O", "2i", -0.0083, 0.7194, 0.7505], ["O", "2i", 0.0633, 0.0729, 0.1696], ["O", "2i", 0.1795, 0.4291, 0.8144], ["O", "2i", 0.2882, 0.0122, 0.9201], ["O", "2i", 0.3622, 0.2472, 0.9782], ["O", "2i", 0.4442, 0.7612, 0.733]], "relaxed_in": "r²SCAN+rVV10", "starting_structure": "a measured one from the Crystallography Open Database"}, "ground_state": {"method": "r²SCAN+rVV10", "program": "dft", "energy_above_hull_meV_per_atom": 125, "magnetic_order": "ferromagnetic", "kind_of_order_is_decided_in_this_method": false}, "notes_on_the_results": {"notes": ["By Löwdin's projections, Mn's d orbitals hold 5.21 electrons, and dxy + dx²−y² − (dxz + dyz)/2 − dz² is +0.03, with z along the axis of Vzz. These counts move charge from anions to cations, so they compare only between sites with like neighbours, and to about 0.03 electron. A positive imbalance makes Vzz more positive, but uneven p orbitals, which aren't counted, often outweigh it.", "Where the asymmetry is near 1, Vzz's sign and axis say little.", "The remaining notes are on the crystal's structure and ground state.", "Its volume ends 8% smaller than in the measured structure from which it began. The calculation leaves out thermal and zero-point expansion.", "The magnetic order is undecided, since the lowest states are too close to rank with confidence. The spins lie 7.1 Å or more apart and hardly couple, so they would be paramagnetic at all but the lowest temperatures."]}, "run_times": {"this_property": ["r²SCAN+rVV10 single point with electric field gradients (77 atoms, 72 k-points, spin-polarised): 2.6 min on 16 vCPUs (Intel Xeon).", "r²SCAN+rVV10 single point (77 atoms, 72 k-points, spin-polarised): 2.0 min on 16 vCPUs (AMD EPYC).", "Together these used 73 vCPU-minutes."]}}